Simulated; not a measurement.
{"formula": "Ba2GdCu3O7", "space_group": "Pmmm", "property": "band gap", "method": {"name": "HSE06, without phonons or spin–orbit coupling", "program": "dft", "known_error": "In our tests HSE06 left no gap in two magnets that are measured to have one of about 1 eV or more."}, "notes": ["The calculation keeps the crystal's symmetry, so it could miss a gap that needs orbitals or charges to order, or atoms to pair.", "The remaining notes are on the crystal's structure and ground state.", "Without a U, r²SCAN can turn an insulating oxide or halide with moments into a metal.", "r²SCAN can give a metal moments that are too large, or that the real one lacks, and can choose the wrong order."], "caution": "Some of these results are doubtful; see the notes after them.", "values": {"band_gap_eV": 0.0}, "structure": {"cell": {"a": 3.838, "b": 3.88, "c": 11.662}, "sites": [["Ba", "2q", 0, 0, 0.3187], ["Gd", "1a", 0, 0, 0], ["Cu", "1h", 0.5, 0.5, 0.5], ["Cu", "2t", 0.5, 0.5, 0.1479], ["O", "1d", 0.5, 0, 0.5], ["O", "2r", 0, 0.5, 0.1254], ["O", "2s", 0.5, 0, 0.1253], ["O", "2t", 0.5, 0.5, 0.3416]], "relaxed_in": "r²SCAN", "starting_structure": "a calculated one from the Materials Project"}, "ground_state": {"method": "r²SCAN", "program": "dft", "energy_above_hull_meV_per_atom": 6, "band_gap_eV": 0.0, "magnetic_order": "antiferromagnetic"}, "notes_on_the_results": {"notes": ["HSE06's state is the lower of two that were found with the d or f orbitals filled differently, by 5 meV per atom."]}, "run_times": {"this_property": ["HSE06 single point with band energies, 2 runs (26 atoms, 75 k-points, bands at 8 k-points, spin-polarised): 24 to 38 min each on 32 vCPUs (AMD EPYC).", "PBEsol+U single point, 2 runs (26 atoms, 9 k-points, spin-polarised): 14 to 24 s each on 4 vCPUs (AMD EPYC).", "PBEsol+U search for the lowest filling of the orbitals (26 atoms, 9 k-points, spin-polarised, light settings): 1.8 min on 4 vCPUs (AMD EPYC).", "Together these used 33 vCPU-hours."]}}